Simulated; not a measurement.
{"material": "amorphous SiO₂/largely crystalline HfO₂ with an oxide layer of 75% P and 25% Pr", "family": "dipole layers between amorphous silica and largely crystalline hafnia", "design": {"dopant": "P", "codopant": "Pr", "share": 25}, "added_cations_1e14_per_cm2": {"P": 5.44, "Pr": 1.81}, "method": "Learned potentials made this structure. NEP89 quenched the two films, and PET-MAD relaxed them, and then, with every mass set to 25 u, melted the middle of the stack at 5000 K, held it at 3200 K for 4.5 ps, cooled it to 1400 K in 9 ps and then to 100 K, and relaxed it. r²SCAN in our DFT code at 500 eV (PAW, Γ point, dipole correction) then relaxed it for up to 12 steps, towards 0.12 eV/Å. Atoms tagged 0 stayed where the potentials put them, and those tagged 2 moved as one body. The undoped stacks' and crystalline oxides' values were calculated beforehand in our DFT code, with the same PAW files. A threshold shift is the vacuum step of a blank, which is the same stack with a layer of HfO₂, less this stack's. The learned potential is poor for open 4f shells, so it melted La in place of Pr, and only the DFT relaxation tells the two apart. There Pr is trivalent, with its 4f electrons held in the core, so their levels are left out of the gap. In trials with P alone, no chain of bonds joined the silica to the hafnia in 3 of 16 cells. The shift of such a cell is that of two separate faces with the oxide between them, and not of a bonded gate stack.", "check_against_measurements": "This method missed its check: for six elements, differences between mean shifts were 0.32 V off, where 0.25 was allowed and predicting no change gives 0.44. That supports a large change's direction, and not its size. The other quantities are unchecked. No measured shift was compared for P. No measured shift was compared for Pr.", "limits": "There is no silicon channel, gate metal or fixed charge, and the layer was put at the interface by hand. The potentials have no explicit long-range electrostatics. PET-MAD's energies favour large dipoles more than r²SCAN's do, so it probably exaggerates differences between layers. The slab's free faces can set its gap. The melt's height is fixed by an assumed volume for each oxide, which the added thickness mostly repeats.", "note": "This is one small glass. Its step scatters from glass to glass by 0.6 to 1.2 V, depending on the layer, so only the mean of many is a prediction. A state's shares are as our DFT code divides it among the atoms, and another division would give other shares.", "caution": "Some of these results are doubtful; see the notes after them.", "zero_of_the_shifts": "The blank only adds HfO₂ to HfO₂, which should shift nothing, yet its vacuum step lies 0.26 ± 0.05 V from that of the stack with no layer, for an unknown cause. So the zero of these shifts is unsure by about that much, and those from the blank were mostly more negative than the measured ones.", "threshold_shift_of_all_cells_V": {"mean": -0.481, "standard_error": 0.098, "cells": 127, "mean_from_the_stack_with_no_layer": -0.208}, "r2SCAN": {"vacuum_step_hafnia_less_silica_eV": -0.19, "slab_gap_eV": 4.319, "highest_filled_state_shares": {"Si": 0.0, "O": 0.95, "Hf": 0.05, "Pr": 0.0, "P": 0.0}, "lowest_empty_state_shares": {"Si": 0.12, "O": 0.51, "Hf": 0.37, "Pr": 0.0, "P": 0.0}, "threshold_shift_V": -1.05, "largest_force_left_eV_per_angstrom": 0.082, "dopants": {"P": {"effective_coordination_number": 3.87, "oxygen_bond_angstrom": 1.537, "share_of_its_oxygens_on_Si": 0.17, "share_of_its_oxygens_on_Hf": 0.52}, "Pr": {"effective_coordination_number": 5.8, "oxygen_bond_angstrom": 2.421, "share_of_its_oxygens_on_Si": 0.2, "share_of_its_oxygens_on_Hf": 0.4}}, "Si_O_Si_bridges": 44, "oxygens_on_one_Si": 8, "O_O_bonds": 0}, "structure_from_the_learned_potentials": {"cell_angstrom": [10.5, 10.5, 30.0], "elements": "Si Si O O O O Si Si O Si Si Si O O Si O O O O O Si Si Si O Si Si O O Si Si O Si O O O O O Si Si O O O O O O O O O O O Si O Si O O O Si O O O Si O O O O O O O O Si Si O O O O O Hf Hf Hf O O O Hf O O O O O Hf O Hf O Hf O O O O Hf O O Hf O Hf Hf Hf O O Hf Hf O Hf O O O O O Hf O O O O O Hf Hf Hf O Hf O Hf O O O O O O Hf O O O O O Hf O Hf O O O O O O O O O Pr O P O P O P P P O O O O Pr O P O", "tags": "11101110100010000010101010011111000100001110011001001010010111100110010111211111121212222121212112221222111211222212111221212112221111222222112111111111111111111111111111", "positions_angstrom": [[1.526, 9.391, 12.361], [8.081, 1.068, 9.167], [2.021, 5.728, 9.588], [2.651, 1.291, 7.206], [6.499, 8.194, 14.373], [7.985, 9.382, 12.095], [4.678, 6.773, 11.126], [8.625, 1.405, 6.096], [8.493, 6.747, 12.418], [2.862, 2.906, 7.136], [1.826, 6.92, 8.489], [10.411, 3.842, 6.047], [4.64, 3.925, 15.808], [6.499, 3.457, 7.37], [7.624, 4.631, 7.414], [4.256, 3.054, 6.215], [7.015, 5.874, 6.59], [8.949, 10.359, 5.674], [6.063, 7.209, 11.79], [7.37, 8.236, 5.548], [9.127, 0.007, 11.749], [3.783, 0.12, 7.244], [3.174, 4.602, 9.864], [3.461, 9.398, 6.212], [7.552, 7.865, 11.646], [7.291, 8.768, 8.754], [8.755, 1.414, 7.74], [9.232, 4.119, 13.144], [9.744, 2.906, 12.194], [7.933, 3.866, 10.212], [9.04, 1.462, 12.494], [3.3, 3.115, 15.544], [2.096, 7.242, 5.343], [6.136, 8.044, 7.864], [7.091, 1.838, 5.61], [2.893, 3.24, 13.948], [9.135, 4.276, 6.96], [0.604, 6.722, 5.83], [6.324, 7.329, 6.401], [3.176, 3.6, 8.595], [0.013, 9.776, 12.09], [1.573, 7.69, 12.301], [7.341, 2.391, 9.792], [7.843, 4.937, 8.978], [9.776, 2.42, 5.465], [7.708, 7.912, 10.04], [1.669, 8.344, 9.259], [1.421, 3.504, 6.63], [3.222, 7.095, 7.666], [9.458, 3.466, 10.678], [3.409, 7.758, 6.188], [8.639, 8.682, 7.795], [8.027, 5.194, 12.858], [4.869, 7.239, 5.679], [4.068, 8.027, 10.357], [10.0, 7.893, 5.566], [8.78, 8.806, 6.147], [2.473, 9.921, 11.158], [7.026, 10.352, 9.002], [7.25, 4.541, 11.548], [2.105, 3.685, 12.635], [7.37, 5.388, 14.31], [2.897, 3.756, 11.229], [5.224, 0.85, 7.019], [3.758, 9.966, 8.704], [0.828, 2.737, 12.435], [4.56, 5.445, 10.184], [0.204, 5.249, 5.21], [0.657, 6.54, 7.448], [2.997, 9.116, 9.842], [5.748, 2.313, 6.498], [9.178, 0.434, 10.181], [2.04, 3.784, 16.45], [4.334, 9.078, 15.284], [7.896, 2.516, 24.785], [7.968, 2.925, 17.963], [7.473, 3.516, 19.797], [4.389, 4.603, 20.706], [5.221, 7.724, 20.635], [9.084, 8.292, 17.776], [0.922, 8.232, 18.744], [2.646, 6.021, 24.778], [10.437, 0.747, 20.742], [10.337, 2.519, 24.728], [3.797, 1.243, 18.757], [7.898, 6.015, 24.78], [2.639, 9.52, 24.782], [10.291, 7.772, 22.771], [9.042, 7.768, 24.357], [1.056, 9.567, 21.164], [6.455, 9.516, 23.257], [1.072, 2.581, 21.156], [9.043, 0.765, 24.36], [3.83, 2.44, 20.959], [7.568, 4.263, 22.968], [5.834, 0.031, 18.665], [9.028, 10.43, 19.602], [3.789, 0.767, 24.358], [5.041, 0.766, 22.773], [7.57, 0.764, 22.971], [2.306, 8.734, 15.486], [5.042, 7.765, 22.771], [3.789, 7.769, 24.354], [3.792, 4.268, 24.359], [2.423, 2.486, 19.521], [6.334, 9.548, 20.999], [10.403, 2.512, 16.436], [1.206, 6.021, 23.251], [7.511, 9.478, 18.837], [6.008, 5.938, 21.216], [6.456, 6.015, 23.256], [7.569, 7.767, 22.969], [5.041, 4.266, 22.774], [10.293, 0.767, 22.772], [3.542, 6.564, 20.743], [10.338, 6.02, 24.725], [2.022, 7.925, 20.445], [6.172, 10.483, 15.556], [3.701, 9.156, 20.422], [2.319, 7.772, 22.963], [2.32, 0.77, 22.966], [10.284, 5.063, 16.309], [6.454, 2.513, 23.258], [9.596, 1.58, 18.053], [1.203, 9.521, 23.252], [0.911, 1.183, 19.052], [5.016, 0.757, 20.524], [10.333, 9.521, 24.727], [1.206, 2.52, 23.254], [2.644, 2.52, 24.783], [5.636, 4.122, 19.276], [0.96, 6.142, 21.07], [9.282, 2.383, 20.089], [6.48, 2.15, 20.998], [5.08, 9.516, 24.725], [9.042, 4.265, 24.355], [5.086, 2.516, 24.731], [5.088, 6.02, 24.731], [7.891, 9.516, 24.79], [2.32, 4.269, 22.968], [2.667, 4.391, 19.639], [0.069, 4.434, 20.534], [10.292, 4.266, 22.769], [4.343, 0.176, 17.137], [8.565, 9.812, 15.008], [0.463, 3.774, 18.437], [3.74, 6.424, 12.458], [8.759, 4.97, 20.223], [1.573, 5.264, 12.88], [2.848, 9.481, 17.214], [0.062, 10.244, 17.282], [4.877, 6.972, 18.478], [0.515, 8.056, 16.258], [6.838, 3.835, 16.07], [3.537, 1.569, 15.978], [6.298, 7.099, 17.994], [8.009, 0.364, 17.202], [5.567, 9.387, 14.378], [5.286, 10.08, 13.122], [2.337, 6.584, 13.065], [7.747, 0.388, 15.654], [0.047, 8.764, 17.586], [7.811, 1.802, 15.169], [7.028, 7.534, 19.352], [2.471, 6.917, 14.529], [7.0, 5.978, 17.239], [8.351, 7.398, 15.514], [6.57, 8.374, 17.142], [0.507, 3.883, 16.85], [1.93, 9.77, 13.86]]}, "structure_after_r2SCAN": {"cell_angstrom": [10.5, 10.5, 30.0], "elements": "Si Si O O O O Si Si O Si Si Si O O Si O O O O O Si Si Si O Si Si O O Si Si O Si O O O O O Si Si O O O O O O O O O O O Si O Si O O O Si O O O Si O O O O O O O O Si Si O O O O O Hf Hf Hf O O O Hf O O O O O Hf O Hf O Hf O O O O Hf O O Hf O Hf Hf Hf O O Hf Hf O Hf O O O O O Hf O O O O O Hf Hf Hf O Hf O Hf O O O O O O Hf O O O O O Hf O Hf O O O O O O O O O Pr O P O P O P P P O O O O Pr O P O", "tags": "11101110100010000010101010011111000100001110011001001010010111100110010111211111121212222121212112221222111211222212111221212112221111222222112111111111111111111111111111", "positions_angstrom": [[1.48, 9.436, 12.32], [8.068, 1.08, 9.171], [2.01, 5.733, 9.58], [2.651, 1.291, 7.206], [6.413, 8.344, 14.218], [7.912, 9.446, 12.041], [4.647, 6.794, 11.112], [8.625, 1.405, 6.096], [8.488, 6.819, 12.396], [2.862, 2.906, 7.136], [1.826, 6.92, 8.489], [10.411, 3.842, 6.047], [4.508, 4.098, 15.78], [6.499, 3.457, 7.37], [7.624, 4.631, 7.414], [4.256, 3.054, 6.215], [7.015, 5.874, 6.59], [8.949, 10.359, 5.674], [6.038, 7.232, 11.751], [7.37, 8.236, 5.548], [9.086, 0.05, 11.749], [3.783, 0.12, 7.244], [3.173, 4.62, 9.847], [3.461, 9.398, 6.212], [7.517, 7.913, 11.632], [7.291, 8.768, 8.754], [8.755, 1.414, 7.74], [9.237, 4.189, 13.113], [9.72, 2.944, 12.19], [7.918, 3.876, 10.215], [9.012, 1.505, 12.491], [3.221, 3.243, 15.468], [2.096, 7.242, 5.343], [6.136, 8.044, 7.864], [7.091, 1.838, 5.61], [2.881, 3.342, 13.868], [9.135, 4.276, 6.96], [0.604, 6.722, 5.83], [6.324, 7.329, 6.401], [3.176, 3.6, 8.595], [-0.054, 9.769, 12.085], [1.573, 7.74, 12.243], [7.322, 2.406, 9.781], [7.843, 4.937, 8.978], [9.776, 2.42, 5.465], [7.71, 7.909, 10.028], [1.648, 8.356, 9.224], [1.421, 3.504, 6.63], [3.222, 7.095, 7.666], [9.442, 3.481, 10.663], [3.409, 7.758, 6.188], [8.639, 8.682, 7.795], [8.033, 5.259, 12.837], [4.869, 7.239, 5.679], [4.012, 8.047, 10.368], [10.0, 7.893, 5.566], [8.78, 8.806, 6.147], [2.398, 9.981, 11.103], [7.026, 10.352, 9.002], [7.248, 4.584, 11.54], [2.06, 3.744, 12.577], [7.362, 5.504, 14.266], [2.882, 3.775, 11.194], [5.224, 0.85, 7.019], [3.758, 9.966, 8.704], [0.804, 2.77, 12.401], [4.552, 5.474, 10.152], [0.204, 5.249, 5.21], [0.657, 6.54, 7.448], [2.958, 9.139, 9.833], [5.748, 2.313, 6.498], [9.175, 0.475, 10.181], [1.942, 3.88, 16.343], [4.256, 9.175, 15.176], [7.787, 2.739, 24.553], [7.863, 3.154, 17.819], [7.377, 3.763, 19.648], [4.302, 4.811, 20.441], [5.113, 7.931, 20.43], [8.955, 8.515, 17.626], [0.789, 8.419, 18.545], [2.538, 6.244, 24.546], [10.371, 0.98, 20.518], [10.229, 2.742, 24.496], [3.637, 1.371, 18.596], [7.789, 6.238, 24.548], [2.531, 9.743, 24.55], [10.183, 7.994, 22.539], [8.934, 7.991, 24.126], [0.961, 9.793, 20.932], [6.347, 9.739, 23.025], [1.005, 2.805, 20.92], [8.935, 0.988, 24.128], [3.727, 2.698, 20.713], [7.46, 4.485, 22.736], [5.749, 0.307, 18.479], [8.917, 10.722, 19.403], [3.681, 0.99, 24.126], [4.933, 0.989, 22.541], [7.462, 0.986, 22.74], [2.241, 8.784, 15.42], [4.934, 7.988, 22.539], [3.681, 7.992, 24.123], [3.684, 4.491, 24.127], [2.318, 2.734, 19.267], [6.252, 9.773, 20.765], [10.236, 2.765, 16.215], [1.098, 6.244, 23.02], [7.402, 9.723, 18.7], [5.918, 6.14, 20.975], [6.347, 6.238, 23.024], [7.461, 7.99, 22.738], [4.933, 4.489, 22.543], [10.185, 0.99, 22.54], [3.447, 6.772, 20.521], [10.23, 6.243, 24.493], [1.914, 8.127, 20.241], [6.04, 10.667, 15.356], [3.61, 9.372, 20.23], [2.211, 7.994, 22.731], [2.212, 0.993, 22.734], [10.298, 5.324, 16.091], [6.346, 2.736, 23.026], [9.476, 1.83, 17.86], [1.095, 9.743, 23.02], [0.794, 1.439, 18.812], [4.878, 0.98, 20.323], [10.225, 9.743, 24.495], [1.098, 2.742, 23.022], [2.536, 2.743, 24.551], [5.567, 4.331, 19.008], [0.871, 6.348, 20.835], [9.19, 2.659, 19.934], [6.354, 2.397, 20.804], [4.972, 9.739, 24.493], [8.934, 4.487, 24.123], [4.978, 2.739, 24.499], [4.98, 6.243, 24.499], [7.783, 9.739, 24.558], [2.212, 4.492, 22.736], [2.643, 4.625, 19.292], [-0.083, 4.655, 20.331], [10.184, 4.488, 22.537], [4.247, 0.296, 17.002], [8.435, 10.054, 14.822], [0.307, 3.996, 18.237], [3.712, 6.427, 12.436], [8.642, 5.252, 20.019], [1.514, 5.323, 12.79], [2.756, 9.574, 17.116], [-0.06, 10.457, 17.1], [4.773, 7.183, 18.24], [0.342, 8.262, 16.069], [6.692, 4.058, 16.021], [3.458, 1.692, 15.864], [6.198, 7.352, 17.793], [7.88, 0.592, 17.019], [5.456, 9.517, 14.24], [5.101, 10.143, 12.967], [2.302, 6.623, 13.022], [7.604, 0.616, 15.476], [-0.085, 8.986, 17.409], [7.614, 2.044, 15.021], [6.912, 7.76, 19.154], [2.413, 6.945, 14.488], [6.936, 6.255, 17.032], [8.268, 7.628, 15.403], [6.457, 8.643, 16.969], [0.404, 4.094, 16.656], [1.886, 9.83, 13.808]]}, "notes_on_the_results": {"known_limit": "Where our DFT code holds a lanthanide's 4f shell in the core, it uses pslibrary's PAW files with an added f projector. That projector was set by agreement with VASP, so a repeat in VASP isn't wholly independent. "}, "run_times": ["melt and quench of 2 cells with the learned potential PET-MAD, 64 runs (170 atoms): 2,153 to 7,219 s each on 4 vCPUs (AMD EPYC, Intel Xeon).", "r²SCAN relaxation in our DFT code, 128 runs (170 atoms): 154 to 1,458 s each on 16 vCPUs (AMD EPYC, Intel Xeon).", "HSE06 single point in our DFT code, 4 runs (170 atoms): 589 to 889 s each on 16 vCPUs (AMD EPYC, Intel Xeon)."]}